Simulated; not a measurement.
{"formula": "Ho2Te4O11", "space_group": "C2/c", "property": "lattice thermal conductivity", "of": {"temperature_K": 600}, "method": {"name": "the phonons' Boltzmann equation with three-phonon, four-phonon and isotope scattering, and wave-like tunnelling between branches, on forces from r²SCAN", "program": "Our DFT code, phono3py 4.13 and FourPhonon 1.3, with our own scripts for the force constants", "known_error": "In our test of r²SCAN near 300 K on 7 crystals with such strongly damped phonons, it was typically a factor of 1.4 from the measured value, and mostly too low."}, "notes": ["The conductivity is a mean over directions, for the perfect lattice as it is at 0 K, whether or not that survives to this temperature.", "The force constants were fitted to the forces in 70 randomly displaced supercells, with Born charges found by perturbation theory in our DFT code with r²SCAN.", "The strongest bonds set the cubic forces' share, which says little of a loosely held atom.", "The carriers' medians are weighted by the heat that each mode carries, and that of the free path needn't be the product of the other two. These medians follow whichever modes still carry the heat, so more scattering can raise them.", "The carriers' speed along a direction is only its part that way, and the figures that name no direction are of the mean.", "Branches are counted from the lowest at each wavevector.", "The phonons' mesh has 162 wavevectors, and a listed mode's share of the heat is that of all its equivalent wavevectors together. The modes nearest Γ also stand for the longer waves that the mesh misses, so their shares, and those of the lowest frequencies, depend on the mesh.", "Tunnelling between branches is in the conductivity, and is left out of the shares of the heat and of the medians.", "The 4f levels of Ho, which scatter phonons and hold heat in a real crystal, are left out.", "An element's sites are numbered in the order in which the structure lists them.", "Wavevectors q are in the reciprocal axes of the conventional cell.", "Our tests of these vibrations against measurement had no crystal with a partly filled 4f shell in the core.", "The values leave out spin–orbit coupling.", "The remaining notes are on the crystal's structure and ground state.", "Ho is calculated as trivalent, with its 4f electrons held in the core, so their moment and levels are left out. Its PAW file is pslibrary's, regenerated with an added f projector that was set by agreement with VASP.", "The gap in r²SCAN is usually too narrow, but the 4f levels that are left out, above all Pr's and Tb's, can really lie inside a wide gap, and make the real one narrower still.", "The ground state's values with spin–orbit coupling are our DFT code's without it, plus the changes that VASP finds in r²SCAN, since our DFT code can't add it with our PAW files that hold 4f electrons in the core."], "caution": "Some of these results are doubtful; see the notes after them.", "structure": {"cell": {"a": 12.348, "b": 5.107, "c": 16.091, "beta": 105.7}, "sites": [["Ho", "8f", 0.1185, 0.2485, 0.0363], ["Te", "8f", 0.1213, 0.2202, 0.698], ["Te", "8f", 0.1285, 0.219, 0.3747], ["O", "4e", 0, 0.6513, 0.25], ["O", "8f", 0.0236, 0.0806, 0.5949], ["O", "8f", 0.0702, 0.3914, 0.4557], ["O", "8f", 0.1467, 0.4433, 0.1664], ["O", "8f", 0.208, 0.0461, 0.947], ["O", "8f", 0.2464, 0.0629, 0.6257]], "relaxed_in": "r²SCAN", "starting_structure": "a measured one from the Crystallography Open Database"}, "values": {"conductivity_W_per_m_K": 1.5, "conductivity_by_axis_W_per_m_K": {"a": 1.9, "b": 1.5, "c": 1.5}, "principal_conductivities_W_per_m_K": [0.87, 1.5, 2.2], "isotopically_pure_conductivity_W_per_m_K": 1.5, "conductivity_in_100_nm_grains_W_per_m_K": 1.3, "conductivity_by_axis_within_one_100_nm_grain_W_per_m_K": {"a": 1.7, "b": 1.3, "c": 1.2}, "frequency_below_which_heat_is_carried_in_100_nm_grains_cm-1": {"50%": 47, "90%": 223}, "percent_of_heat_by_the_lowest_three_branches_in_100_nm_grains": 47, "lattice_thermal_diffusivity_mm2_per_s": 0.57, "isochoric_heat_capacity_MJ_per_m3_K": 2.69, "heat_carriers": {"median_free_path_nm": 14, "median_speed_km_per_s": 2.4, "median_lifetime_ps": 5.7, "percent_of_heat_capacity_that_carries_half_the_heat": 0.4}, "heat_carriers_along_the_best_direction": {"median_speed_km_per_s": 2.0, "median_lifetime_ps": 5.5, "percent_of_heat_capacity_that_carries_half_the_heat": 0.26}, "heat_carriers_along_the_worst_direction": {"median_speed_km_per_s": 1.5, "median_lifetime_ps": 6.3, "percent_of_heat_capacity_that_carries_half_the_heat": 0.22}, "frequency_below_which_heat_is_carried_cm-1": {"50%": 41, "90%": 172}, "percent_of_heat_by_frequency_cm-1": {"0 to 50": 64, "50 to 100": 20, "100 to 150": 5, "150 to 200": 3, "200 to 250": 2, "250 to 300": 1, "300 to 350": 1, "over 350": 5}, "percent_of_heat_by_branch": {"1": 16, "2": 19, "3": 19, "4": 9, "5": 12, "6": 5, "7 to 102": 20}, "modes_that_carry_the_most_heat": [{"branch": 3, "at": "q = (0, 0, 1/3)", "equivalent_wavevectors": 2, "frequency_cm-1": 26, "speed_km_per_s": 4.2, "lifetime_ps": 22, "percent_of_heat": 7.5}, {"branch": 3, "at": "q = (0, 1/9, 0)", "equivalent_wavevectors": 2, "frequency_cm-1": 31, "speed_km_per_s": 4.1, "lifetime_ps": 16, "percent_of_heat": 4.7}, {"branch": 5, "at": "q = (0, 1/9, 1/3)", "equivalent_wavevectors": 4, "frequency_cm-1": 41, "speed_km_per_s": 3.8, "lifetime_ps": 9.8, "percent_of_heat": 4.5}, {"branch": 2, "at": "q = (0, 1/9, 0)", "equivalent_wavevectors": 2, "frequency_cm-1": 20, "speed_km_per_s": 2.7, "lifetime_ps": 24, "percent_of_heat": 3.1}, {"branch": 2, "at": "q = (1/3, 0, −1/3)", "equivalent_wavevectors": 2, "frequency_cm-1": 30, "speed_km_per_s": 2.9, "lifetime_ps": 13, "percent_of_heat": 2.5}, {"branch": 2, "at": "q = (0, 0, 1/3)", "equivalent_wavevectors": 2, "frequency_cm-1": 18, "speed_km_per_s": 2.5, "lifetime_ps": 22, "percent_of_heat": 2.5}, {"branch": 4, "at": "q = (1/3, 0, 0)", "equivalent_wavevectors": 2, "frequency_cm-1": 42, "speed_km_per_s": 4.3, "lifetime_ps": 5.7, "percent_of_heat": 2.4}, {"branch": 1, "at": "q = (1/3, 0, −1/3)", "equivalent_wavevectors": 2, "frequency_cm-1": 24, "speed_km_per_s": 2.5, "lifetime_ps": 16, "percent_of_heat": 2.3}], "heat_capacity_weighted_anharmonic_linewidth_percent_of_frequency": 5.2, "cubic_forces_at_classical_thermal_displacements_percent_of_harmonic": 22, "four_phonon_percent_of_heat_carrying_phonons_scattering": 15, "tunnelling_percent_of_conductivity": 37}, "ground_state": {"method": "r²SCAN", "program": "our DFT code", "energy_above_hull_meV_per_atom": 0, "magnetic_order_without_4f_moments": "none"}, "notes_on_the_results": {"notes": ["The direction of the lowest principal value lies 26° from the normal to a and b.", "The conductivity would be 12% higher without four-phonon scattering, and unchanged in the relaxation-time approximation.", "Our own correction for the longest sound waves, which phono3py's mesh samples poorly, gives 12% of the conductivity.", "The grains' walls are taken to scatter every phonon. The conductivity in grains includes 0.58 W/(m K) of tunnelling, which was calculated again with the walls' scattering added to the modes' widths. The values by axis within one grain include tunnelling.", "Tunnelling isn't calculated again for the mean values without four-phonon scattering and with one isotope of each element, but is held at 0.58 W/(m K).", "By the fitted force constants, the lowest optical mode at Γ is 40 cm⁻¹, moving the atoms mostly along b, with 42% of its kinetic energy on Te (24% on Te2 and 17% on Te1), 39% on Ho and 20% on O; and the lowest mode of the waves that double the cell, at q = (0, 0, 1/2), is 25 cm⁻¹, with 49% of its kinetic energy on Te (27% on Te2 and 23% on Te1), 34% on Ho and 17% on O. Under 40 cm⁻¹ the fit can be off by tens of cm⁻¹, and can hide a weak instability. A mode can be low because its atoms are heavy, so these shares needn't show which atom is held most loosely.", "At 600 K its phonons are strongly damped. Heat then also shifts their frequencies, which is left out, and can change the value by a third or more.", "A separate calculation of its harmonic spectrum, by frozen waves, found no imaginary mode at its own wavevectors."]}, "run_times": {"this_property": ["Drawing of randomly displaced supercells: 4 s on 4 vCPUs (AMD EPYC).", "Our DFT code, r²SCAN single point, 74 runs: from 10 s (102 atoms, 2 k-points) to 61 s (170 atoms, 4 k-points) on 16 vCPUs, summing to 33 min.", "Our DFT code, r²SCAN DFPT permittivity and Born charges with their ground state (34 atoms, 25 k-points, 192-point k-mesh for the field's response in a reduced basis): 22 min on 16 vCPUs (Intel Xeon).", "phono3py and FourPhonon, phonon Boltzmann transport with three-phonon scattering and randomly sampled four-phonon processes, after a fit of force constants to given forces (34 atoms, 162 three-phonon q-points): 14 min on 16 vCPUs (AMD EPYC).", "Together these used 18 vCPU-hours."]}}